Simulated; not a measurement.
{"formula": "Ca3Ag3Sb2P", "space_group": "P-62m", "property": "relaxed structure and formation energy", "method": {"name": "r²SCAN", "program": "dft", "known_error": "On compounds other than oxides and halides in our tests, it missed measured formation enthalpies by 0.06 eV per atom and volumes by 1.6% on average. Its competing phases and elements may have used any of our builds. Put on one zero, their energies agreed within 0.13 meV per atom in nine of ten, but about one magnetic run in fifty ended in another state."}, "notes": ["A learned potential took the relaxation's first steps, and DFT finished it. No distortion of lower symmetry was looked for, except any that an order of spins or orbitals brings, so the crystal may be unstable against one.", "The values with spin–orbit coupling rest on a further run, with no atom moved. All the others leave it out.", "The hull is built from a list of measured and predicted phases of these elements, in the same method. Most of those were relaxed by a learned potential and then loosely by DFT, which in a few left the potential's cell as it was.", "In our tests the cohesive energies of 22 transition metals missed by 0.4 eV per atom on average, and a compound carries its elements' errors in proportion.", "Our list of phases has no other structure of this formula, so none was compared.", "Its two gaps alone don't show whether spin–orbit coupling has inverted the bands."], "caution": "Some of these results are doubtful; see the notes after them.", "values": {"formation_energy_eV_per_atom": -0.798, "energy_above_hull_meV_per_atom": 33, "cohesive_energy_eV_per_atom": 3.39, "band_gap_eV": 0.0, "states_at_fermi_level_per_eV_per_atom": 0.004, "unenhanced_sommerfeld_coefficient_mJ_per_K2_per_mol_of_atoms": 0.009, "density_g_per_cm3": 5.67, "volume_Å3_per_atom": 23.35, "magnetic_order": "none", "formation_energy_with_spin_orbit_eV_per_atom": -0.797, "band_gap_with_spin_orbit_eV": 0.05, "dimensions_of_bonding": 3, "is_polar": false, "nearest_neighbours_Å": {"Ag–P": 2.82, "Ag–Sb": 2.89, "Ca–P": 2.89}, "neighbours": {"Ca": "1 P at 2.89 Å, 4 Sb at 3.18 Å and 6 Ag (4 at 3.36 and 2 at 3.54 Å)", "Ag": "2 P at 2.82 Å, 2 Sb at 2.89 Å, 2 Ag at 3.02 Å and 6 Ca (4 at 3.36 and 2 at 3.54 Å)", "Sb": "3 Ag at 2.89 Å and 6 Ca at 3.18 Å", "P": "6 Ag at 2.82 Å and 3 Ca at 2.89 Å"}, "shortest_distances_of_other_pairs_Å": {"Ca–Ca": 3.94}, "lowest_mixture_of_other_formulas": [{"formula": "CaAgSb", "space_group": "P-62m", "share_of_atoms": 0.667, "formation_energy_eV_per_atom": -0.808, "structure_is_by_analogy": true}, {"formula": "CaAgP", "space_group": "P-62m", "share_of_atoms": 0.333, "formation_energy_eV_per_atom": -0.876, "structure_is_from": "the Materials Project"}], "energy_above_that_mixture_meV_per_atom": 33}, "structure": {"cell": {"a": 7.387, "c": 4.447}, "sites": [["Ca", "3f", 0.3919, 0, 0], ["Ag", "3g", 0.7642, 0, 0.5], ["Sb", "2d", "1/3", "2/3", 0.5], ["P", "1a", 0, 0, 0]], "relaxed_in": "r²SCAN", "before_relaxation": {"source": "a calculated one from the Open Quantum Materials Database", "space_group": "P-62m", "cell": {"a": 7.433, "c": 4.456}, "sites": [["Ca", "3f", 0.3918, 0, 0], ["Ag", "3g", 0.7627, 0, 0.5], ["Sb", "2d", "1/3", "2/3", 0.5], ["P", "1a", 0, 0, 0]]}}, "notes_on_the_results": {"notes": ["The states at the Fermi level are averaged over about 0.1 eV. The mesh of k-points doesn't resolve so few, so they and the Sommerfeld coefficient are only rough.", "The formation energy is relative to fcc Ca, fcc Ag, rhombohedral Sb and black P (measured enthalpies usually start from red P or else from white P, which lies higher).", "The CaAgSb in the mixture lies 7 meV per atom below a measured form, which is in space group Pnma (COD 1509165).", "No moments survive from a start with parallel spins.", "Any gap is under 0.05 eV, as the valence and conduction bands touch or nearly do. They are at most 0.01 eV apart.", "Its bands, in r²SCAN, touch or overlap only slightly, and that functional can close a real gap."]}, "run_times": {"relaxation_and_ground_state": ["The learned potential PET-MAD, first guess at the structure, which DFT may not use (9 atoms): 9 s on 4 vCPUs (AMD EPYC).", "r²SCAN single point, 5 runs (9 atoms): from 8 s (45 k-points, spin-polarised) to 23 s (360 k-points) on 4 vCPUs (AMD EPYC), summing to 65 s.", "r²SCAN relaxation (9 atoms, 112 k-points, 5 steps): 17 s on 4 vCPUs (AMD EPYC).", "r²SCAN single point with band energies, 4 runs (9 atoms, 175 k-points): from 13 s (bands at 11 k-points) to 23 s (bands at 78 k-points) on 4 vCPUs (AMD EPYC), summing to 68 s.", "r²SCAN single point with band energies (9 atoms, 175 k-points, bands at 308 k-points): 12 s on 16 vCPUs (AMD EPYC).", "r²SCAN single point with density of states (9 atoms, 112 k-points, 896-point k-mesh for the density of states): 26 s on 4 vCPUs (AMD EPYC).", "r²SCAN+SOC single point with density of states (9 atoms, 112 k-points, 896-point k-mesh for the density of states): 65 s on 16 vCPUs (AMD EPYC).", "r²SCAN+SOC single point with band energies, 2 runs (9 atoms, 112 k-points): 10 s (bands at 9 k-points) and 16 s (with a search for the band edges over many further k-points) on 16 vCPUs.", "Together these used 40 vCPU-minutes."]}}